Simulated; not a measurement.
{"material": "amorphous Ga₂₃Te₇₇", "nominal_atomic_percent": {"Ga": 23.0, "Te": 77.0}, "how_its_cells_were_made": "A learned potential (a NEP) cooled 6 melts of about 100 atoms (starting temperature 1200 K) at 0.7 K/ps, under 0.3 GPa, and another, PET-MAD, annealed them. VASP, in r²SCAN+rVV10 without spin, then relaxed each glass's atoms and volume at 0 K. The melts were cooled under a load, which was chosen to bring six trial glasses near their measured densities. So fast a quench leaves more disorder than a real glass has, and the composition may really crystallise or unmix.", "cell": "Number 2 of 6. One cell's values scatter about the glass's.", "atoms_in_the_cell": {"Ga": 24, "Te": 79}, "structure": {"method": "A learned potential's quench, last relaxed in r²SCAN+rVV10 by our DFT code.", "cubic_cell_side_angstrom": 15.299, "positions_angstrom": {"Ga": [[11.6, 8.83, 4.78], [6.13, 1.07, 8.48], [8.65, 0.14, 10.4], [4.95, 10.45, 6.7], [1.5, 11.56, 7.87], [13.46, 3.89, 11.63], [3.85, 11.12, 1.12], [0.96, 14.71, 4.92], [7.6, 6.53, 10.02], [14.88, 3.81, 7.75], [12.58, 10.88, 13.31], [10.99, 5.2, 9.16], [9.01, 11.1, 14.46], [9.82, 4.7, 1.41], [2.05, 6.36, 1.1], [14.64, 11.11, 4.88], [12.08, 1.56, 9.13], [5.19, 13.98, 11.31], [5.51, 13.45, 14.62], [6.8, 7.6, 6.28], [6.84, 3.33, 2.46], [1.94, 4.44, 10.66], [0.02, 10.12, 11.04], [8.76, 1.15, 1.31]], "Te": [[14.57, 0.99, 0.09], [5.81, 0.45, 13.25], [1.95, 4.8, 8.05], [4.29, 12.13, 4.74], [3.01, 1.04, 13.5], [14.02, 0.04, 6.13], [2.29, 10.03, 2.95], [13.46, 14.75, 13.43], [14.64, 12.28, 14.37], [1.86, 5.65, 3.59], [8.91, 12.0, 11.95], [0.91, 9.62, 6.31], [3.88, 11.2, 9.03], [4.35, 3.38, 11.05], [9.01, 14.89, 12.97], [6.37, 1.16, 5.88], [10.62, 14.58, 1.33], [6.2, 0.91, 1.81], [12.78, 12.07, 6.7], [0.88, 8.79, 0.69], [13.49, 9.52, 3.15], [7.13, 9.21, 10.03], [7.76, 7.41, 3.83], [13.45, 8.76, 12.21], [9.47, 0.37, 6.41], [6.39, 8.42, 12.98], [13.58, 5.5, 9.49], [9.32, 9.84, 3.9], [7.4, 5.07, 0.57], [5.57, 6.01, 11.61], [6.17, 10.59, 2.23], [8.71, 8.51, 14.5], [12.67, 0.86, 2.21], [4.71, 8.17, 3.29], [7.62, 12.75, 0.77], [4.11, 8.56, 10.03], [9.38, 2.92, 3.31], [12.47, 9.19, 7.26], [8.88, 2.37, 14.1], [0.35, 2.5, 11.5], [2.73, 14.56, 10.7], [14.75, 1.25, 8.73], [14.2, 3.35, 5.26], [4.18, 7.98, 6.22], [11.03, 6.29, 4.99], [7.54, 9.98, 7.22], [11.33, 10.86, 0.26], [5.51, 11.75, 12.61], [11.73, 1.93, 11.64], [11.62, 12.36, 11.33], [1.33, 4.52, 14.64], [4.49, 7.14, 0.41], [8.8, 13.23, 5.28], [6.76, 13.89, 9.22], [14.79, 12.17, 9.4], [0.09, 12.96, 3.2], [14.44, 5.99, 4.27], [7.7, 2.48, 9.99], [7.52, 5.48, 7.61], [1.21, 8.14, 9.77], [2.72, 13.64, 6.64], [1.5, 11.61, 12.75], [9.76, 5.88, 11.31], [5.05, 4.54, 3.94], [3.56, 3.0, 0.16], [3.82, 2.44, 5.35], [11.25, 12.5, 4.29], [11.42, 3.22, 15.04], [3.19, 9.38, 14.36], [12.58, 5.42, 13.69], [13.7, 5.47, 1.44], [10.67, 14.6, 8.77], [3.52, 1.5, 9.12], [2.43, 1.01, 3.42], [11.31, 6.81, 1.81], [10.87, 3.19, 7.52], [10.17, 7.23, 7.57], [3.26, 13.51, 0.58], [1.44, 6.5, 12.18]]}}, "density": {"method": "The volume that VASP's r²SCAN+rVV10 gave after the learned potential's quench.", "known_error": "It was about 4% under the measured density in 32 chalcogenide glasses and films.", "g_per_cm3": 5.45}, "thermal_conductivity": {"method": "Calculated by the harmonic theory of Allen and Feldman, in r²SCAN+rVV10 without spin, by our plane-wave PAW DFT code. That relaxed the cell's atoms again at its volume, to 0.003 eV/Å, and found its force constants by perturbation theory, at 420 eV and Γ. They were interpolated to 4×4×4 wavevectors. The long-ranged forces of the Born charges are left out in this cell, where the filled and empty levels at that k-point, which may be a defect's, lie within 0.5 eV, and the levels there are smeared by 0.05 eV. A mode's diffusivity sums its couplings to the others by the heat flux, and we gave that sum's delta function a Gaussian's standard deviation of 0.28 meV, which is four spacings of the lower half of the modes. The modes have Bose–Einstein statistics, and the structure is frozen at every temperature. Anharmonicity, the long free paths of sound waves, any electrons' heat and a film's interfaces are left out.", "known_error": "It usually reads low, and it failed its check on changes. For about 35 chalcogenide glasses and films at room temperature, it gave a median of about 0.75 of the measured value, and 0.6 to 1.15 for eight in ten. Most bulk selenides read about 0.7, as did Ge₂Sb₂Te₅, the best-measured film, while one laboratory's films and two Te-rich glasses mostly read high. It followed the changes among bulk Ge–Ga–Se glasses, but among like tellurides it did worse than assuming none. Other temperatures are unchecked, and many such glasses soften or crystallise below 600 K.", "at_300_k_w_per_m_k": 0.126, "along_x_y_and_z_at_300_k_w_per_m_k": [0.14, 0.118, 0.12], "by_temperature_w_per_m_k": {"100 K": 0.119, "150 K": 0.123, "200 K": 0.125, "250 K": 0.126, "300 K": 0.126, "400 K": 0.127, "500 K": 0.127, "600 K": 0.127}}, "run_times": ["r²SCAN+rVV10 relaxation, perturbation theory and Allen–Feldman sums in our DFT code (103 atoms): 5,106 s on 16 vCPUs (AMD EPYC)."]}